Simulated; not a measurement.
{"about": "The threshold displacement energy is the least kinetic energy that one atom of a crystal has to be given for a defect to be left behind. It decides which ions and electrons damage the crystal in plasma etching, ion implantation and electron microscopy, and it depends strongly on the direction of the kick.", "case": "Ga, bonded to 4 Sb, in GaSb (zinc blende structure), kicked in one direction (about 3° off [1 1 0], 38° from pointing at a bonded neighbour)", "series": ["Displacing Ga, bonded to 4 Sb, in GaSb (zinc blende structure), as the kick's direction (indexed in cubic axes) changes", "Displacing an atom A, bonded to 4 X, in crystals AX of the zinc blende structure, with the kick's direction fixed (about 3° off [1 1 0], 38° from pointing at a bonded neighbour), as the crystal changes"], "method": "Born–Oppenheimer molecular dynamics in r²SCAN, in VASP (plane waves to 300 eV, the PAW files Ga, Sb, one mean-value k-point, no spin, and Gaussian smearing of 0.1 eV), in a cell of 144 atoms at the lattice constants of r²SCAN. One atom of the relaxed crystal is given the kick, and our own velocity Verlet integrator moves the atoms on VASP's forces. Friction on the half of the atoms that lie farthest from the kick stands in for the rest of the crystal. A trajectory ends once every atom is back on a site of its own element, though not necessarily its first one, or once the damage has stopped changing. What is left is then relaxed, and counts as damage if an atom is still out of place and the cell lies over 0.5 eV above the perfect one. The kick is raised in strides of 20%, or more while no atom gets far, and the first stride that leaves damage is halved. Where an atom first went over 1.8 bonds and came back, at under two thirds of the threshold, the kicks 9.5% on either side are tried too.", "limits": "The nuclei are classical and start at rest, with no thermal or zero-point motion, which would blur the threshold. The electrons stay in their lowest state without spin, so excited states and doping play no part. The cell as a whole is neutral, though a vacancy and an interstitial in it can take opposite charges. Damage counts as lasting if it's still there at the end, however small the barrier to its healing, so much of it may not survive at room temperature. A stronger kick doesn't always leave more damage, and a narrow window of damage can be missed between the kicks that were tried, or below them.", "tests_of_the_method": "The cell's size, the friction and the rules for ending a trajectory were tested without DFT, on 180 thresholds in eight classical models of Si, diamond, SiC, GaN, CdTe, quartz and MgO, against longer runs in cells of about 4,000 atoms with no friction, and with the damage relaxed in both. Of the thresholds for any damage, 60% were the same and 86% within 20%, but 8% differed by over a factor of 1.5, and those for a vacancy and an interstitial did about as well. In the same models a search in steps of 9.5% found a lower window of damage in a tenth of the cases, a median 30% lower. The PAW files' errors at short range are from two free atoms' energy in r²SCAN, in VASP at 400 eV, less that with all electrons, in PySCF. Of 24 relaxed vacancy–interstitial pairs that were drawn at random (in Al2O3, AlN, GaAs, Ge, MgO, Si3N4, SiC, SiGe, SiO2), and run for 0.5 ps at about 250 K, 24 lasted. ", "lab_check": "In tetrahedral semiconductors this method passed its check against measurements. It sets r²SCAN's least threshold for a vacancy and an interstitial, over 10 to 16 directions, against one study's least threshold for each atom, as measured by irradiation with electrons: Si in Si, 10.4 against 12.9 eV (−19%, Loferski and Rappaport, Phys. Rev. 111, 432 (1958)); Ge in Ge, 9.52 against 14.5 eV (−34%, Loferski and Rappaport, Phys. Rev. 111, 432 (1958)); C in diamond, 31.1 against 35 eV (−11%, Phys. Rev. B 14, 3690 (1976)); C in SiC (3C), 18 against 21 eV (−14%, Limoge, C. R. Physique 9, 370 (2008)); As in GaAs, 10.4 against 10 eV (+4%, Barry et al., IEEE Trans. Nucl. Sci. 37, 1726 (1990)); P in InP, 10.4 against 8 eV (+30%, Massarani and Bourgoin, Phys. Rev. B 34, 2470 (1986)); Ga in GaN, 23.7 against 19 eV (+25%, IEEE Trans. Nucl. Sci. (2002)). The median error is 19%, against a pass mark of 25%. Of the 13 pairs whose measured values differ by a factor of 1.5 or more, 11 are in the right order, against a mark of 80%, and the error in their log ratios is 32% of those ratios' size, against a mark of 50%. Our rule for an empty site was changed after InP's first results had been seen. That is 7 of the 14 atoms that were planned, and the rest were left out for their cost and their little use in chips. Indium in InP wasn't among them, as its two measurements disagree (3 to 4 eV, and 6.7), but our 10.4 eV is at least 55% over both, and with 6.7 the pairs' order would just miss its mark. Our damage may be among any element and has to last only a picosecond or less, whereas a measurement is put down to one element, and sees only defects that last far longer.", "crystal_in_r²SCAN": {"name": "GaSb (zinc blende structure)", "axes_in_which_directions_are_indexed_Å": {"a": [6.133, 0.0, 0.0], "b": [0.0, 6.133, 0.0], "c": [0.0, 0.0, 6.133]}, "volume_per_atom_Å³": 28.84, "masses_Da": {"Ga": 69.72, "Sb": 121.76}, "shortest_distance_between_the_supercell's_images_Å": 17.9, "the_struck_atom's_bonds_Å": {"Sb": [2.66, 2.66, 2.66, 2.66]}, "the_struck_atom's_Bader_charge": 0.31, "mean_Bader_charges": {"Ga": 0.31, "Sb": -0.31}}, "direction": {"name": "about 3° off [1 1 0], 38° from pointing at a bonded neighbour", "unit_vector": [0.698, 0.714, -0.051], "atoms_near_its_line": [{"element": "Sb", "ahead_Å": 0.1, "aside_Å": 2.65}, {"element": "Sb", "ahead_Å": 2.09, "aside_Å": 1.64}, {"element": "Ga", "ahead_Å": 4.33, "aside_Å": 0.23}, {"element": "Sb", "ahead_Å": 4.39, "aside_Å": 2.57}, {"element": "Sb", "ahead_Å": 4.43, "aside_Å": 2.49}]}, "threshold_displacement_energy_in_r²SCAN": {"for_any_lasting_damage": {"eV": 7.93, "between_eV": [7.57, 8.29]}, "for_a_vacancy_and_an_interstitial": {"eV": 7.93, "between_eV": [7.57, 8.29]}, "about": "Each is the middle of the two kicks that it lies between. The second needs an empty site: one that is left over when as many sites as possible are each given an atom of their own, within 0.8 of their shortest bond, or 0.65 for an atom of another element that has a nearer site. The second is usually sought up to three times the first, or 153 eV. The first also counts switched bonds and swapped atoms, if they cost over 0.5 eV. Either counts damage among any of the crystal's elements, and not only the struck one."}, "kicks_tried_in_r²SCAN": [{"kick_eV": 6.91, "outcome": "no damage: the crystal healed", "farthest_move_of_the_struck_atom_Å": 3.36, "most_kinetic_energy_of_another_atom_eV": 1.4, "fs": 756, "steps": 129, "drift_in_energy_as_percent_of_the_kick": 0.4}, {"kick_eV": 7.57, "outcome": "no damage: the crystal healed", "farthest_move_of_the_struck_atom_Å": 3.66, "most_kinetic_energy_of_another_atom_eV": 1.5, "fs": 710, "steps": 123, "drift_in_energy_as_percent_of_the_kick": -0.2}, {"kick_eV": 8.29, "outcome": "damage (empty sites: 1 Ga; atoms between sites or sharing one: 1 Ga)", "farthest_move_of_the_struck_atom_Å": 5.55, "most_kinetic_energy_of_another_atom_eV": 1.6, "stored_energy_eV": 4.06, "fs": 1269, "steps": 187, "drift_in_energy_as_percent_of_the_kick": -0.1}], "course_of_the_weakest_damaging_kick_in_r²SCAN": {"kick_eV": 8.29, "columns": ["fs", "the struck atom's distance from its site, Å", "its kinetic energy, eV", "the cell's potential energy, eV"], "rows": [[5.19, 0.25, 8.05, 0.24], [7.57, 0.36, 7.78, 0.5], [12.48, 0.58, 6.95, 1.31], [17.72, 0.8, 5.8, 2.36], [26.6, 1.12, 4.36, 3.19], [39.79, 1.52, 4.11, 2.46], [60.65, 2.1, 3.23, 3.41], [89.26, 2.8, 2.16, 4.71], [128.85, 3.51, 0.58, 6.18], [196.35, 4.03, 0.14, 7.14], [293.85, 4.56, 0.19, 6.49], [436.35, 5.44, 0.03, 5.25], [653.85, 5.44, 0.06, 5.94], [976.35, 4.98, 0.07, 5.25]], "highest_potential_energy": {"eV": 7.29, "as_percent_of_the_kick": 88, "fs": 218.8, "the_struck_atom's_distance_from_its_site_Å": 4.16}, "most_kinetic_energy_of_another_atom": {"element": "Sb", "eV": 1.61, "fs": 43.1}, "closest_approaches_Å": {"Ga–Ga": 2.58, "Ga–Sb": 2.08, "Sb–Sb": 3.06}, "error_of_the_PAW_files_for_two_free_atoms_that_close_as_percent_of_the_kick": {"Ga–Sb": -0.7}}, "what_it_leaves_in_r²SCAN": {"kick_eV": 8.29, "the_struck_atom_ends": "between sites, 5.2 Å from its start", "empty_sites": [{"element": "Ga", "from_the_struck_atom's_site_Å": 0.0}], "atoms_out_of_place": 1, "those_atoms": [{"atom": "the struck Ga (number 0)", "moved_Å": 5.2, "nearest_site": "Sb", "from_that_site_Å": 2.6, "from_the_nearest_empty_site_or_its_periodic_image_Å": 5.2, "neighbours_Å": [["Sb", 2.75], ["Sb", 2.75], ["Sb", 2.76], ["Sb", 2.79]]}], "atoms_that_took_a_like_atom's_site": 0, "stored_energy_eV": 4.06, "stored_as_percent_of_the_kick": 49}, "energies_by_method": {"about": "Single points in VASP, without spin, on the r²SCAN structures from the kick of 8.29 eV, each less the perfect cell's energy in the same method. They show how far the methods agree on the energies behind the threshold, and aren't thresholds themselves.", "potential_energy_of_its_highest_frame": {"r²SCAN": {"eV": 7.29}, "PBEsol": {"eV": 6.11, "percent_over_r²SCAN": -16.2}, "RPBE": {"eV": 6.2, "percent_over_r²SCAN": -14.9}, "HSE06": {"eV": 7.66, "percent_over_r²SCAN": 5.1}, "with_other_settings": {"r²SCAN on four k-points": {"eV": 7.25, "percent_over_r²SCAN": -0.5}}, "the_methods_agree_on_its_sign": true}, "energy_stored_in_the_relaxed_damage": {"r²SCAN": {"eV": 4.07}, "PBEsol": {"eV": 3.16, "percent_over_r²SCAN": -22.1}, "RPBE": {"eV": 3.13, "percent_over_r²SCAN": -23.0}, "HSE06": {"eV": 4.65, "percent_over_r²SCAN": 14.4}, "with_other_settings": {"r²SCAN on four k-points": {"eV": 4.0, "percent_over_r²SCAN": -1.7}}, "the_methods_agree_on_its_sign": true}, "spin": "In r²SCAN, a start from parallel moments on the atoms around the damage finds no lower state with spin."}, "projectiles_from_r²SCAN's_threshold_for_any_damage": {"about": "The least energy with which each could hand a free atom of this element 7.93 eV, in one head-on collision. These aren't a real ion's thresholds: it loses energy on its way in and pushes on several atoms at once, but in a compound can hand on more by way of another element's atom.", "ions_eV": {"H": 141.0, "He": 38.6, "B": 17.1, "F": 11.8, "Ar": 8.56, "As": 7.94, "Xe": 8.75}, "electron_keV": 209.0}, "structures": {"about": "Lengths are in Å, positions are Cartesian, and atoms are counted from 0.", "primitive_cell": {"symbols": ["Ga", "Sb"], "cell": [[0.0, 3.0667, 3.0667], [3.0667, 0.0, 3.0667], [3.0667, 3.0667, 0.0]], "positions": [[3.0667, 0.0, 3.0667], [1.5333, 1.5333, 1.5333]]}, "struck_atom_of_the_primitive_cell": 0, "supercell_in_primitive_vectors": [[-5, 2, 2], [-2, 5, -1], [2, 1, -5]], "struck_atom_of_the_supercell": {"number": 0, "starts_at": [18.4, -12.267, 0.0]}, "supercell_after_the_kick_of_8.29_eV": {"symbols": ["Ga", "Sb", "Ga", "Sb", "Ga", "Sb", "Ga", "Sb", "Ga", "Sb", "Ga", "Sb", "Ga", "Sb", "Ga", "Sb", "Ga", "Sb", "Ga", "Sb", "Ga", "Sb", "Ga", "Sb", "Ga", "Sb", "Ga", "Sb", "Ga", "Sb", "Ga", "Sb", "Ga", "Sb", "Ga", "Sb", "Ga", "Sb", "Ga", "Sb", "Ga", "Sb", "Ga", "Sb", "Ga", "Sb", "Ga", "Sb", "Ga", "Sb", "Ga", "Sb", "Ga", "Sb", "Ga", "Sb", "Ga", "Sb", "Ga", "Sb", "Ga", "Sb", "Ga", "Sb", "Ga", "Sb", "Ga", "Sb", "Ga", "Sb", "Ga", "Sb", "Ga", "Sb", "Ga", "Sb", "Ga", "Sb", "Ga", "Sb", "Ga", "Sb", "Ga", "Sb", "Ga", "Sb", "Ga", "Sb", "Ga", "Sb", "Ga", "Sb", "Ga", "Sb", "Ga", "Sb", "Ga", "Sb", "Ga", "Sb", "Ga", "Sb", "Ga", "Sb", "Ga", "Sb", "Ga", "Sb", "Ga", "Sb", "Ga", "Sb", "Ga", "Sb", "Ga", "Sb", "Ga", "Sb", "Ga", "Sb", "Ga", "Sb", "Ga", "Sb", "Ga", "Sb", "Ga", "Sb", "Ga", "Sb", "Ga", "Sb", "Ga", "Sb", "Ga", "Sb", "Ga", "Sb", "Ga", "Sb", "Ga", "Sb", "Ga", "Sb"], "cell": [[12.2667, -9.2, -9.2], [12.2667, -9.2, 9.2], [-12.2667, -9.2, 9.2]], "positions": [[21.4, -9.25, -2.99], [17.06, -10.93, -1.32], [18.34, -15.28, 3.01], [17.06, -13.64, 1.37], [18.39, -18.39, 6.12], [16.87, -16.86, 4.58], [21.45, -15.33, 6.12], [19.92, -13.81, 4.57], [18.4, -21.46, 9.2], [16.87, -19.93, 7.67], [12.28, -9.21, -3.07], [10.73, -7.68, -4.59], [12.3, -12.26, 0.0], [10.74, -10.74, -1.53], [15.41, -9.25, -0.07], [13.81, -7.68, -1.53], [12.33, -15.28, 3.02], [10.73, -13.79, 1.52], [15.42, -12.3, 2.99], [13.85, -10.73, 1.52], [12.32, -18.44, 6.17], [10.75, -16.86, 4.59], [15.34, -15.33, 6.13], [13.84, -13.78, 4.58], [18.4, -12.27, 6.11], [16.89, -10.73, 4.57], [12.32, -21.58, 9.31], [10.77, -20.02, 7.76], [15.35, -18.4, 9.21], [13.82, -16.86, 7.68], [18.39, -15.34, 9.19], [16.86, -13.79, 7.66], [12.25, -24.54, 12.27], [10.67, -23.03, 10.76], [9.2, -9.2, -0.01], [7.66, -7.67, -1.54], [6.12, -15.34, 3.07], [4.6, -13.8, 1.53], [9.2, -12.26, 3.06], [7.67, -10.73, 1.53], [12.29, -9.22, 3.05], [10.74, -7.68, 1.53], [5.98, -18.46, 6.2], [4.58, -16.87, 4.59], [9.17, -15.28, 6.17], [7.65, -13.79, 4.6], [12.28, -12.26, 6.12], [10.74, -10.74, 4.59], [15.34, -9.21, 6.12], [13.79, -7.68, 4.61], [9.11, -18.47, 9.35], [7.56, -16.81, 7.76], [12.26, -15.35, 9.21], [10.76, -13.79, 7.68], [15.31, -12.28, 9.19], [13.8, -10.72, 7.66], [9.1, -21.41, 12.2], [7.42, -20.14, 10.55], [12.25, -18.42, 12.28], [10.72, -16.88, 10.75], [3.08, -12.27, 3.09], [1.55, -10.73, 1.56], [6.14, -9.2, 3.08], [4.6, -7.66, 1.55], [9.21, -6.15, 3.07], [7.68, -4.62, 1.52], [3.05, -15.34, 6.13], [1.52, -13.8, 4.6], [6.13, -12.25, 6.15], [4.61, -10.73, 4.61], [9.21, -9.2, 6.12], [7.67, -7.66, 4.61], [6.01, -15.26, 9.32], [4.57, -13.78, 7.67], [9.21, -12.25, 9.21], [7.67, -10.72, 7.67], [12.25, -9.18, 9.19], [10.7, -7.65, 7.67], [6.21, -18.46, 12.2], [4.56, -16.9, 10.78], [9.2, -15.33, 12.29], [7.68, -13.78, 10.76], [12.28, -12.27, 12.29], [10.75, -10.73, 10.75], [9.2, -18.4, 15.32], [7.66, -16.87, 13.79], [3.05, -6.14, 3.09], [1.53, -4.61, 1.55], [6.03, -3.18, 3.01], [4.58, -1.53, 1.52], [-0.02, -12.26, 6.12], [-1.58, -10.75, 4.57], [3.07, -9.19, 6.14], [1.52, -7.68, 4.61], [6.22, -6.08, 6.2], [4.57, -4.64, 4.65], [0.0, -15.34, 9.19], [-1.53, -13.81, 7.65], [3.04, -12.25, 9.21], [1.52, -10.72, 7.66], [6.13, -9.18, 9.2], [4.61, -7.64, 7.66], [9.1, -6.08, 9.13], [7.42, -4.43, 7.89], [3.05, -15.34, 12.28], [1.52, -13.8, 10.74], [6.13, -12.25, 12.28], [4.6, -10.73, 10.73], [9.19, -9.19, 12.26], [7.66, -7.64, 10.74], [6.14, -15.34, 15.32], [4.6, -13.8, 13.8], [9.2, -12.26, 15.34], [7.67, -10.72, 13.81], [6.14, -18.41, 18.39], [4.61, -16.88, 16.86], [3.05, -0.01, 3.07], [1.52, 1.54, 1.53], [0.02, -6.12, 6.15], [-1.53, -4.6, 4.61], [3.14, -3.0, 6.21], [1.56, -1.55, 4.63], [-3.06, -12.27, 9.18], [-4.6, -10.74, 7.66], [0.01, -9.17, 9.19], [-1.54, -7.65, 7.66], [3.15, -6.06, 9.25], [1.57, -4.59, 7.68], [-0.02, -12.28, 12.28], [-1.52, -10.74, 10.72], [3.07, -9.2, 12.26], [1.57, -7.65, 10.72], [-0.01, -15.35, 15.34], [-1.55, -13.82, 13.82], [3.07, -12.27, 15.35], [1.55, -10.76, 13.79], [3.08, -15.35, 18.4], [1.54, -13.83, 16.86], [-3.07, -6.13, 9.19], [-4.61, -4.6, 7.66], [-3.1, -9.24, 12.22], [-4.61, -7.66, 10.72], [-3.16, -12.41, 15.42], [-4.69, -10.82, 13.76]]}}, "run_times": ["r²SCAN relaxation of the crystal's own cell in VASP (2 atoms): 38 s on 16 vCPUs (AMD EPYC).", "r²SCAN relaxation in VASP (144 atoms): 487 s on 32 vCPUs (AMD EPYC).", "a leg of a r²SCAN trajectory in VASP, 5 runs (144 atoms): 1,142 to 3,659 s each on 32 vCPUs (AMD EPYC, Intel Xeon).", "r²SCAN relaxation after a trajectory, in VASP (144 atoms): 393 s on 32 vCPUs (AMD EPYC).", "single points in VASP (r²SCAN, PBEsol, RPBE), 3 runs (144 atoms): 163 to 191 s each on 32 vCPUs (AMD EPYC, Intel Xeon).", "single point in VASP (r²SCAN), 4 runs (144 atoms): 332 to 411 s each on 32 vCPUs (AMD EPYC, Intel Xeon).", "single points in VASP (r²SCAN, HSE06), 3 runs (144 atoms): 1,754 to 2,154 s each on 32 vCPUs (AMD EPYC, Intel Xeon).", "r²SCAN single point in VASP, with Bader's charges by critic2 (144 atoms): 167 s on 32 vCPUs (Intel Xeon)."]}